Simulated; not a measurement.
{"formula": "PbZrO3", "space_group": "R-3", "property": "electric field gradients and quadrupole couplings", "method": {"name": "r²SCAN+rVV10", "program": "dft", "known_error": "In our tests on 74 crystals, 83 quadrupole couplings of various elements lay typically 10% from the measured ones, and within 25% four times in five, though small ones can be far off."}, "notes": ["The gradients are for atoms at rest. Vzz is the tensor's principal value of largest size. A coupling is the size of eQVzz/h, for the isotope's tabulated quadrupole moment Q (Stone, IAEA, INDC(NDS)-0833, 2021).", "Spin–orbit coupling is left out, which can move the gradients at and beside Pb. In our tests it moved some heavy elements' by next to nothing, and Bi's in Bi₂Se₃ by over half.", "We haven't compared a gradient at Pb with measurement, so the known error doesn't cover it.", "The remaining notes are on the crystal's structure and ground state.", "The gap in r²SCAN+rVV10 is typically 20 to 30% too narrow, by our tests.", "With spin–orbit coupling a gap in r²SCAN+rVV10 is usually too narrow, so it needn't be nearer the real one than the gap without."], "caution": "The crystal's structure or ground state is in some doubt; see the notes after the results.", "values": {"sites": {"Pb": {"Vzz_1e21_V_per_m2": -8.6, "asymmetry": 0.0}, "Zr": {"Vzz_1e21_V_per_m2": 4.83, "asymmetry": 0.0, "isotope": "91Zr", "quadrupole_coupling_size_MHz": 20.5, "highest_NQR_line_MHz": 6.16}, "O": {"Vzz_1e21_V_per_m2": 3.64, "asymmetry": 0.24, "Vzz_axis": "towards a neighbouring Pb", "isotope": "17O", "quadrupole_coupling_size_MHz": 2.25, "highest_NQR_line_MHz": 0.669}}}, "structure": {"cell": {"a": 5.561, "c": 18.403}, "sites": [["Pb", "6c", 0, 0, 0.1203], ["Zr", "6c", 0, 0, 0.3367], ["O", "18f", 0.0042, 0.3652, 0.939]], "relaxed_in": "r²SCAN+rVV10", "starting_structure": "a calculated one from the Alexandria database"}, "ground_state": {"method": "r²SCAN+rVV10", "program": "dft", "energy_above_hull_meV_per_atom": 89, "magnetic_order": "none"}, "notes_on_the_results": {"notes": ["By Löwdin's projections, O's p orbital along the axis of Vzz holds 1.59 electrons, and the two across it 1.71 each on average. These counts move charge from anions to cations, so they compare only between sites with like neighbours, and to about 0.03 electron. In our tests an imbalance of under 0.2 electron followed the gradient poorly.", "The remaining notes are on the crystal's structure and ground state.", "Another structure of this formula, a measured one (COD 2003071) in space group Pbam, lies 63 meV per atom below the crystal."]}, "run_times": {"this_property": ["r²SCAN+rVV10 single point with electric field gradients (10 atoms, 245 k-points): 14 s on 4 vCPUs (AMD EPYC).", "r²SCAN+rVV10 single point (10 atoms, 245 k-points): 15 s on 4 vCPUs (AMD EPYC).", "Together these used 1.9 vCPU-minutes."]}}